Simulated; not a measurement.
{"series": "Gases splitting across Si–N in hydrogenated amorphous silicon carbonitride (SiCN:H) with 39% H", "what_changes": "the gas", "about": "These values are gathered from the members' own records, and the series may have further members that aren't given here. A pair of members is compared in the methods that have both. The methods disagree on it if two put it in opposite orders, each by more than any stated margin, and it's otherwise too close to tell if one is within that margin. Signs are counted likewise. A percentage is null where the mean size is within the margin. Agreement between methods doesn't show that they're right.", "quantities": [{"quantity": "the lowest top over the free gas, in eV", "methods_and_checks": ["Plane-wave PAW DFT in VASP 6.6.1, at Γ, in periodic amorphous cells with no surface, which a learned potential quenched or annealed and DFT relaxed. The learned potential PET-MAD searched the bonds, and r²SCAN+rVV10 repeated a few. The other methods are single points at its structures. A molecule H–Y splits across a bond M–X, to give M–Y and X–H. It reacts, with no second one to help it, and energies have no zero-point term. A top is a path's highest saddle, and its barrier counts from the lowest minimum found before it, inside the film. A lowest value is among the few bonds that DFT repeated, and a typical one is a mean over about three near the potential's median. Energies over the free gas include the strain of making room in a cell of fixed volume, which a surface would spare, and which can outweigh the bonds' own energies in a dense film or for a large molecule. At a metal, Y usually ends among several cations, of which M is only one and needn't be the nearest, so a film's different bonds can give much the same products. In a silicate X may have no second Si, so that the reaction there cuts no bridge between two Si. These reactions missed our thin check against measurements: the lowest energies of reaction were about 1.1 eV (530%) too low, the measured ones lay between our lowest and typical ones, and one of three orders was wrong. In small molecules all four functionals put such tops about 0.2 eV (15%) under CCSD(T)'s, so their agreement doesn't bound the error. A typical value is also unsure by about 0.2 eV (11 to 27%), from the choice of bonds. In films with a metal, a harder search moved values by up to 0.4 eV (about half their size), and a large molecule's typical ones by far more."], "members": [{"member": "H₂", "note": "M and X stay bonded.", "r²SCAN+rVV10": 1.57, "r²SCAN": 1.67, "rev-vdW-DF2": 1.54, "PBE0-D3(BJ)": 1.51}, {"member": "NH₃", "r²SCAN+rVV10": 0.71, "r²SCAN": 0.95, "rev-vdW-DF2": 0.78, "PBE0-D3(BJ)": 0.7}, {"member": "H₂O", "r²SCAN+rVV10": 0.35, "r²SCAN": 0.53, "rev-vdW-DF2": 0.42, "PBE0-D3(BJ)": 0.41}, {"member": "CH₃OH", "note": "M and X stay bonded.", "r²SCAN+rVV10": 0.34, "r²SCAN": 0.68, "rev-vdW-DF2": 0.39, "PBE0-D3(BJ)": 0.38}, {"member": "HF", "note": "Of the 6 bonds studied, the molecule splits at another bond first at 1.", "r²SCAN+rVV10": -0.36, "r²SCAN": -0.19, "rev-vdW-DF2": -0.33, "PBE0-D3(BJ)": -0.22}, {"member": "H₂S", "note": "Of the 6 bonds studied, the molecule gives products that would hardly last at 1. M and X stay bonded. The path's stretches weren't all joined by saddles' own descents, so it may have a further hump.", "r²SCAN+rVV10": 0.13, "r²SCAN": 0.44, "rev-vdW-DF2": 0.11, "PBE0-D3(BJ)": 0.06}, {"member": "HCl", "note": "Of the 5 bonds studied, the molecule falls apart with no barrier once it's put there at 1. The lowest start with no barrier lies about 0.5 eV under the free gas, in r²SCAN+rVV10."}, {"member": "HBr", "r²SCAN+rVV10": -0.12, "r²SCAN": 0.16, "rev-vdW-DF2": -0.13, "PBE0-D3(BJ)": -0.15}], "agreement": {"margin": 0.1, "all methods": {"on_each_member's_sign": {"agree": 5, "disagree": 1, "too_close_to_tell": 1}, "on_each_pair's_order": {"agree": 18, "disagree": 0, "too_close_to_tell": 3}}, "r²SCAN against r²SCAN+rVV10": {"on_each_member's_sign": {"agree": 6, "disagree": 1}, "on_each_pair's_order": {"agree": 19, "disagree": 0, "too_close_to_tell": 2}, "mean_difference": 0.231, "mean_absolute_difference_as_percent_of_the_mean_size": 45.3, "mean_absolute_difference_in_changes_between_members_as_percent_of_their_mean_size": 14.3}, "rev-vdW-DF2 against r²SCAN+rVV10": {"on_each_member's_sign": {"agree": 7, "disagree": 0}, "on_each_pair's_order": {"agree": 20, "disagree": 0, "too_close_to_tell": 1}, "mean_difference": 0.0229, "mean_absolute_difference_as_percent_of_the_mean_size": 7.8, "mean_absolute_difference_in_changes_between_members_as_percent_of_their_mean_size": 7.0}, "PBE0-D3(BJ) against r²SCAN+rVV10": {"on_each_member's_sign": {"agree": 6, "disagree": 0, "too_close_to_tell": 1}, "on_each_pair's_order": {"agree": 19, "disagree": 0, "too_close_to_tell": 2}, "mean_difference": 0.01, "mean_absolute_difference_as_percent_of_the_mean_size": 11.5, "mean_absolute_difference_in_changes_between_members_as_percent_of_their_mean_size": 12.3}}}, {"quantity": "the barrier at the bond with the lowest top, in eV", "methods_and_checks": ["Plane-wave PAW DFT in VASP 6.6.1, at Γ, in periodic amorphous cells with no surface, which a learned potential quenched or annealed and DFT relaxed. The learned potential PET-MAD searched the bonds, and r²SCAN+rVV10 repeated a few. The other methods are single points at its structures. A molecule H–Y splits across a bond M–X, to give M–Y and X–H. It reacts, with no second one to help it, and energies have no zero-point term. A top is a path's highest saddle, and its barrier counts from the lowest minimum found before it, inside the film. A lowest value is among the few bonds that DFT repeated, and a typical one is a mean over about three near the potential's median. Energies over the free gas include the strain of making room in a cell of fixed volume, which a surface would spare, and which can outweigh the bonds' own energies in a dense film or for a large molecule. At a metal, Y usually ends among several cations, of which M is only one and needn't be the nearest, so a film's different bonds can give much the same products. In a silicate X may have no second Si, so that the reaction there cuts no bridge between two Si. These reactions missed our thin check against measurements: the lowest energies of reaction were about 1.1 eV (530%) too low, the measured ones lay between our lowest and typical ones, and one of three orders was wrong. In small molecules all four functionals put such tops about 0.2 eV (15%) under CCSD(T)'s, so their agreement doesn't bound the error. A typical value is also unsure by about 0.2 eV (11 to 27%), from the choice of bonds. In films with a metal, a harder search moved values by up to 0.4 eV (about half their size), and a large molecule's typical ones by far more."], "members": [{"member": "H₂", "note": "M and X stay bonded.", "r²SCAN+rVV10": 1.68, "r²SCAN": 1.69, "rev-vdW-DF2": 1.66, "PBE0-D3(BJ)": 1.64}, {"member": "NH₃", "r²SCAN+rVV10": 1.16, "r²SCAN": 1.2, "rev-vdW-DF2": 1.23, "PBE0-D3(BJ)": 1.15}, {"member": "H₂O", "r²SCAN+rVV10": 0.79, "r²SCAN": 0.82, "rev-vdW-DF2": 0.83, "PBE0-D3(BJ)": 0.82}, {"member": "CH₃OH", "note": "M and X stay bonded.", "r²SCAN+rVV10": 0.92, "r²SCAN": 0.94, "rev-vdW-DF2": 0.94, "PBE0-D3(BJ)": 0.94}, {"member": "HF", "note": "Of the 6 bonds studied, the molecule splits at another bond first at 1.", "r²SCAN+rVV10": 0.41, "r²SCAN": 0.42, "rev-vdW-DF2": 0.36, "PBE0-D3(BJ)": 0.45}, {"member": "H₂S", "note": "Of the 6 bonds studied, the molecule gives products that would hardly last at 1. M and X stay bonded. The path's stretches weren't all joined by saddles' own descents, so it may have a further hump.", "r²SCAN+rVV10": 0.61, "r²SCAN": 0.65, "rev-vdW-DF2": 0.61, "PBE0-D3(BJ)": 0.59}, {"member": "HCl", "note": "Of the 5 bonds studied, the molecule falls apart with no barrier once it's put there at 1."}, {"member": "HBr", "r²SCAN+rVV10": 0.31, "r²SCAN": 0.33, "rev-vdW-DF2": 0.3, "PBE0-D3(BJ)": 0.32}], "agreement": {"margin": 0.1, "all methods": {"on_each_member's_sign": {"agree": 7, "disagree": 0}, "on_each_pair's_order": {"agree": 20, "disagree": 0, "too_close_to_tell": 1}}, "r²SCAN against r²SCAN+rVV10": {"on_each_member's_sign": {"agree": 7, "disagree": 0}, "on_each_pair's_order": {"agree": 20, "disagree": 0, "too_close_to_tell": 1}, "mean_difference": 0.0243, "mean_absolute_difference_as_percent_of_the_mean_size": 2.9, "mean_absolute_difference_in_changes_between_members_as_percent_of_their_mean_size": 2.7}, "rev-vdW-DF2 against r²SCAN+rVV10": {"on_each_member's_sign": {"agree": 7, "disagree": 0}, "on_each_pair's_order": {"agree": 20, "disagree": 0, "too_close_to_tell": 1}, "mean_difference": 0.00714, "mean_absolute_difference_as_percent_of_the_mean_size": 3.6, "mean_absolute_difference_in_changes_between_members_as_percent_of_their_mean_size": 8.6}, "PBE0-D3(BJ) against r²SCAN+rVV10": {"on_each_member's_sign": {"agree": 7, "disagree": 0}, "on_each_pair's_order": {"agree": 20, "disagree": 0, "too_close_to_tell": 1}, "mean_difference": 0.00429, "mean_absolute_difference_as_percent_of_the_mean_size": 2.9, "mean_absolute_difference_in_changes_between_members_as_percent_of_their_mean_size": 6.2}}}, {"quantity": "the lowest energy of reaction, in eV", "methods_and_checks": ["Plane-wave PAW DFT in VASP 6.6.1, at Γ, in periodic amorphous cells with no surface, which a learned potential quenched or annealed and DFT relaxed. The learned potential PET-MAD searched the bonds, and r²SCAN+rVV10 repeated a few. The other methods are single points at its structures. A molecule H–Y splits across a bond M–X, to give M–Y and X–H. It reacts, with no second one to help it, and energies have no zero-point term. A top is a path's highest saddle, and its barrier counts from the lowest minimum found before it, inside the film. A lowest value is among the few bonds that DFT repeated, and a typical one is a mean over about three near the potential's median. Energies over the free gas include the strain of making room in a cell of fixed volume, which a surface would spare, and which can outweigh the bonds' own energies in a dense film or for a large molecule. At a metal, Y usually ends among several cations, of which M is only one and needn't be the nearest, so a film's different bonds can give much the same products. In a silicate X may have no second Si, so that the reaction there cuts no bridge between two Si. These reactions missed our thin check against measurements: the lowest energies of reaction were about 1.1 eV (530%) too low, the measured ones lay between our lowest and typical ones, and one of three orders was wrong. In small molecules all four functionals put such tops about 0.2 eV (15%) under CCSD(T)'s, so their agreement doesn't bound the error. A typical value is also unsure by about 0.2 eV (11 to 27%), from the choice of bonds. In films with a metal, a harder search moved values by up to 0.4 eV (about half their size), and a large molecule's typical ones by far more."], "members": [{"member": "H₂", "r²SCAN+rVV10": -0.79, "r²SCAN": -0.72, "rev-vdW-DF2": -0.67, "PBE0-D3(BJ)": -0.9}, {"member": "NH₃", "r²SCAN+rVV10": -1.19, "r²SCAN": -0.98, "rev-vdW-DF2": -0.92, "PBE0-D3(BJ)": -1.15}, {"member": "H₂O", "r²SCAN+rVV10": -1.74, "r²SCAN": -1.59, "rev-vdW-DF2": -1.43, "PBE0-D3(BJ)": -1.64}, {"member": "CH₃OH", "r²SCAN+rVV10": -1.91, "r²SCAN": -1.58, "rev-vdW-DF2": -1.6, "PBE0-D3(BJ)": -1.81}, {"member": "HF", "r²SCAN+rVV10": -2.25, "r²SCAN": -2.14, "rev-vdW-DF2": -1.91, "PBE0-D3(BJ)": -2.08}, {"member": "H₂S", "r²SCAN+rVV10": -1.25, "r²SCAN": -0.96, "rev-vdW-DF2": -1.05, "PBE0-D3(BJ)": -1.31}, {"member": "HCl", "r²SCAN+rVV10": -1.7, "r²SCAN": -1.47, "rev-vdW-DF2": -1.45, "PBE0-D3(BJ)": -1.7}, {"member": "HBr", "r²SCAN+rVV10": -1.67, "r²SCAN": -1.38, "rev-vdW-DF2": -1.45, "PBE0-D3(BJ)": -1.72}], "agreement": {"margin": 0.1, "all methods": {"on_each_member's_sign": {"agree": 8, "disagree": 0}, "on_each_pair's_order": {"agree": 22, "disagree": 0, "too_close_to_tell": 6}}, "r²SCAN against r²SCAN+rVV10": {"on_each_member's_sign": {"agree": 8, "disagree": 0}, "on_each_pair's_order": {"agree": 23, "disagree": 0, "too_close_to_tell": 5}, "mean_difference": 0.21, "mean_absolute_difference_as_percent_of_the_mean_size": 13.4, "mean_absolute_difference_in_changes_between_members_as_percent_of_their_mean_size": 20.6}, "rev-vdW-DF2 against r²SCAN+rVV10": {"on_each_member's_sign": {"agree": 8, "disagree": 0}, "on_each_pair's_order": {"agree": 24, "disagree": 0, "too_close_to_tell": 4}, "mean_difference": 0.252, "mean_absolute_difference_as_percent_of_the_mean_size": 16.2, "mean_absolute_difference_in_changes_between_members_as_percent_of_their_mean_size": 15.5}, "PBE0-D3(BJ) against r²SCAN+rVV10": {"on_each_member's_sign": {"agree": 8, "disagree": 0}, "on_each_pair's_order": {"agree": 23, "disagree": 0, "too_close_to_tell": 5}, "mean_difference": 0.0237, "mean_absolute_difference_as_percent_of_the_mean_size": 5.0, "mean_absolute_difference_in_changes_between_members_as_percent_of_their_mean_size": 21.2}}}, {"quantity": "a typical top over the free gas, in eV", "methods_and_checks": ["Plane-wave PAW DFT in VASP 6.6.1, at Γ, in periodic amorphous cells with no surface, which a learned potential quenched or annealed and DFT relaxed. The learned potential PET-MAD searched the bonds, and r²SCAN+rVV10 repeated a few. The other methods are single points at its structures. A molecule H–Y splits across a bond M–X, to give M–Y and X–H. It reacts, with no second one to help it, and energies have no zero-point term. A top is a path's highest saddle, and its barrier counts from the lowest minimum found before it, inside the film. A lowest value is among the few bonds that DFT repeated, and a typical one is a mean over about three near the potential's median. Energies over the free gas include the strain of making room in a cell of fixed volume, which a surface would spare, and which can outweigh the bonds' own energies in a dense film or for a large molecule. At a metal, Y usually ends among several cations, of which M is only one and needn't be the nearest, so a film's different bonds can give much the same products. In a silicate X may have no second Si, so that the reaction there cuts no bridge between two Si. These reactions missed our thin check against measurements: the lowest energies of reaction were about 1.1 eV (530%) too low, the measured ones lay between our lowest and typical ones, and one of three orders was wrong. In small molecules all four functionals put such tops about 0.2 eV (15%) under CCSD(T)'s, so their agreement doesn't bound the error. A typical value is also unsure by about 0.2 eV (11 to 27%), from the choice of bonds. In films with a metal, a harder search moved values by up to 0.4 eV (about half their size), and a large molecule's typical ones by far more."], "members": [{"member": "H₂", "note": "It's over 3 bonds. A doubt at one of them: The path's stretches weren't all joined by saddles' own descents, so it may have a further hump.", "r²SCAN+rVV10": 2.37, "r²SCAN": 2.47, "rev-vdW-DF2": 2.31, "PBE0-D3(BJ)": 2.29}, {"member": "NH₃", "note": "It's over 3 bonds. M and X stay bonded at 1 of them. A doubt at one of them: The path's own end is only 0.12 eV under its top, so the way on to the products' lowest form may pass higher.", "r²SCAN+rVV10": 2.31, "r²SCAN": 2.56, "rev-vdW-DF2": 2.28, "PBE0-D3(BJ)": 2.3}, {"member": "H₂O", "note": "It's over 3 bonds. M and X stay bonded at 1 of them.", "r²SCAN+rVV10": 1.57, "r²SCAN": 1.78, "rev-vdW-DF2": 1.57, "PBE0-D3(BJ)": 1.65}, {"member": "CH₃OH", "note": "It's over 3 bonds. M and X stay bonded at 1 of them.", "r²SCAN+rVV10": 1.84, "r²SCAN": 2.21, "rev-vdW-DF2": 1.79, "PBE0-D3(BJ)": 1.9}, {"member": "HF", "note": "It's over 3 bonds. M and X stay bonded at 1 of them. A doubt at one of them: The path's own end is only 0.13 eV under its top, so the way on to the products' lowest form may pass higher. A doubt at one of them: The path's stretches weren't all joined by saddles' own descents, so it may have a further hump.", "r²SCAN+rVV10": 0.77, "r²SCAN": 0.92, "rev-vdW-DF2": 0.78, "PBE0-D3(BJ)": 0.89}, {"member": "H₂S", "note": "It's over 3 bonds. The potential found a path of this reaction's own at only 8 of 24 random bonds. M and X stay bonded at 1 of them. A doubt at one of them: With the gas taken from the path's start, the film relaxes to a form 0.56 eV over its first, so energies over the bare film may be too high by as much, and the barrier off by as much.", "r²SCAN+rVV10": 1.57, "r²SCAN": 1.9, "rev-vdW-DF2": 1.53, "PBE0-D3(BJ)": 1.45}, {"member": "HCl", "note": "It's over 3 bonds. The potential found a path of this reaction's own at only 5 of 24 random bonds. A doubt at one of them: The path's stretches weren't all joined by saddles' own descents, so it may have a further hump.", "r²SCAN+rVV10": 0.62, "r²SCAN": 0.88, "rev-vdW-DF2": 0.57, "PBE0-D3(BJ)": 0.63}, {"member": "HBr", "note": "It's over 3 bonds. The potential found a path of this reaction's own at only 5 of 24 random bonds.", "r²SCAN+rVV10": 0.5, "r²SCAN": 0.82, "rev-vdW-DF2": 0.44, "PBE0-D3(BJ)": 0.43}], "agreement": {"margin": 0.1, "all methods": {"on_each_member's_sign": {"agree": 8, "disagree": 0}, "on_each_pair's_order": {"agree": 23, "disagree": 1, "too_close_to_tell": 4}}, "r²SCAN against r²SCAN+rVV10": {"on_each_member's_sign": {"agree": 8, "disagree": 0}, "on_each_pair's_order": {"agree": 23, "disagree": 0, "too_close_to_tell": 5}, "mean_difference": 0.249, "mean_absolute_difference_as_percent_of_the_mean_size": 17.2, "mean_absolute_difference_in_changes_between_members_as_percent_of_their_mean_size": 12.6}, "rev-vdW-DF2 against r²SCAN+rVV10": {"on_each_member's_sign": {"agree": 8, "disagree": 0}, "on_each_pair's_order": {"agree": 26, "disagree": 0, "too_close_to_tell": 2}, "mean_difference": -0.035, "mean_absolute_difference_as_percent_of_the_mean_size": 2.6, "mean_absolute_difference_in_changes_between_members_as_percent_of_their_mean_size": 3.5}, "PBE0-D3(BJ) against r²SCAN+rVV10": {"on_each_member's_sign": {"agree": 8, "disagree": 0}, "on_each_pair's_order": {"agree": 26, "disagree": 0, "too_close_to_tell": 2}, "mean_difference": -0.00125, "mean_absolute_difference_as_percent_of_the_mean_size": 4.8, "mean_absolute_difference_in_changes_between_members_as_percent_of_their_mean_size": 11.7}}}, {"quantity": "a typical barrier, in eV", "methods_and_checks": ["Plane-wave PAW DFT in VASP 6.6.1, at Γ, in periodic amorphous cells with no surface, which a learned potential quenched or annealed and DFT relaxed. The learned potential PET-MAD searched the bonds, and r²SCAN+rVV10 repeated a few. The other methods are single points at its structures. A molecule H–Y splits across a bond M–X, to give M–Y and X–H. It reacts, with no second one to help it, and energies have no zero-point term. A top is a path's highest saddle, and its barrier counts from the lowest minimum found before it, inside the film. A lowest value is among the few bonds that DFT repeated, and a typical one is a mean over about three near the potential's median. Energies over the free gas include the strain of making room in a cell of fixed volume, which a surface would spare, and which can outweigh the bonds' own energies in a dense film or for a large molecule. At a metal, Y usually ends among several cations, of which M is only one and needn't be the nearest, so a film's different bonds can give much the same products. In a silicate X may have no second Si, so that the reaction there cuts no bridge between two Si. These reactions missed our thin check against measurements: the lowest energies of reaction were about 1.1 eV (530%) too low, the measured ones lay between our lowest and typical ones, and one of three orders was wrong. In small molecules all four functionals put such tops about 0.2 eV (15%) under CCSD(T)'s, so their agreement doesn't bound the error. A typical value is also unsure by about 0.2 eV (11 to 27%), from the choice of bonds. In films with a metal, a harder search moved values by up to 0.4 eV (about half their size), and a large molecule's typical ones by far more."], "members": [{"member": "H₂", "note": "It's over 3 bonds. A doubt at one of them: The path's stretches weren't all joined by saddles' own descents, so it may have a further hump.", "r²SCAN+rVV10": 2.44, "r²SCAN": 2.45, "rev-vdW-DF2": 2.38, "PBE0-D3(BJ)": 2.38}, {"member": "NH₃", "note": "It's over 3 bonds. M and X stay bonded at 1 of them. A doubt at one of them: The path's own end is only 0.12 eV under its top, so the way on to the products' lowest form may pass higher.", "r²SCAN+rVV10": 2.49, "r²SCAN": 2.54, "rev-vdW-DF2": 2.42, "PBE0-D3(BJ)": 2.49}, {"member": "H₂O", "note": "It's over 3 bonds. M and X stay bonded at 1 of them.", "r²SCAN+rVV10": 2.01, "r²SCAN": 2.05, "rev-vdW-DF2": 1.95, "PBE0-D3(BJ)": 2.04}, {"member": "CH₃OH", "note": "It's over 3 bonds. M and X stay bonded at 1 of them.", "r²SCAN+rVV10": 2.4, "r²SCAN": 2.44, "rev-vdW-DF2": 2.3, "PBE0-D3(BJ)": 2.44}, {"member": "HF", "note": "It's over 3 bonds. M and X stay bonded at 1 of them. A doubt at one of them: The path's own end is only 0.13 eV under its top, so the way on to the products' lowest form may pass higher. A doubt at one of them: The path's stretches weren't all joined by saddles' own descents, so it may have a further hump.", "r²SCAN+rVV10": 1.3, "r²SCAN": 1.31, "rev-vdW-DF2": 1.25, "PBE0-D3(BJ)": 1.33}, {"member": "H₂S", "note": "It's over 3 bonds. The potential found a path of this reaction's own at only 8 of 24 random bonds. M and X stay bonded at 1 of them. A doubt at one of them: With the gas taken from the path's start, the film relaxes to a form 0.56 eV over its first, so energies over the bare film may be too high by as much, and the barrier off by as much.", "r²SCAN+rVV10": 1.91, "r²SCAN": 1.93, "rev-vdW-DF2": 1.85, "PBE0-D3(BJ)": 1.87}, {"member": "HCl", "note": "It's over 3 bonds. The potential found a path of this reaction's own at only 5 of 24 random bonds. At 1 of them it counts from a minimum at which the reaction has already begun. A doubt at one of them: The path's stretches weren't all joined by saddles' own descents, so it may have a further hump.", "r²SCAN+rVV10": 1.04, "r²SCAN": 1.07, "rev-vdW-DF2": 0.98, "PBE0-D3(BJ)": 1.05}, {"member": "HBr", "note": "It's over 3 bonds. The potential found a path of this reaction's own at only 5 of 24 random bonds. At 2 of them it counts from a minimum at which the reaction has already begun.", "r²SCAN+rVV10": 0.93, "r²SCAN": 0.95, "rev-vdW-DF2": 0.86, "PBE0-D3(BJ)": 0.94}], "agreement": {"margin": 0.1, "all methods": {"on_each_member's_sign": {"agree": 8, "disagree": 0}, "on_each_pair's_order": {"agree": 24, "disagree": 0, "too_close_to_tell": 4}}, "r²SCAN against r²SCAN+rVV10": {"on_each_member's_sign": {"agree": 8, "disagree": 0}, "on_each_pair's_order": {"agree": 24, "disagree": 0, "too_close_to_tell": 4}, "mean_difference": 0.0275, "mean_absolute_difference_as_percent_of_the_mean_size": 1.5, "mean_absolute_difference_in_changes_between_members_as_percent_of_their_mean_size": 2.3}, "rev-vdW-DF2 against r²SCAN+rVV10": {"on_each_member's_sign": {"agree": 8, "disagree": 0}, "on_each_pair's_order": {"agree": 24, "disagree": 0, "too_close_to_tell": 4}, "mean_difference": -0.0663, "mean_absolute_difference_as_percent_of_the_mean_size": 3.7, "mean_absolute_difference_in_changes_between_members_as_percent_of_their_mean_size": 2.0}, "PBE0-D3(BJ) against r²SCAN+rVV10": {"on_each_member's_sign": {"agree": 8, "disagree": 0}, "on_each_pair's_order": {"agree": 24, "disagree": 0, "too_close_to_tell": 4}, "mean_difference": 0.0025, "mean_absolute_difference_as_percent_of_the_mean_size": 1.5, "mean_absolute_difference_in_changes_between_members_as_percent_of_their_mean_size": 5.3}}}, {"quantity": "a typical energy of reaction, in eV", "methods_and_checks": ["Plane-wave PAW DFT in VASP 6.6.1, at Γ, in periodic amorphous cells with no surface, which a learned potential quenched or annealed and DFT relaxed. The learned potential PET-MAD searched the bonds, and r²SCAN+rVV10 repeated a few. The other methods are single points at its structures. A molecule H–Y splits across a bond M–X, to give M–Y and X–H. It reacts, with no second one to help it, and energies have no zero-point term. A top is a path's highest saddle, and its barrier counts from the lowest minimum found before it, inside the film. A lowest value is among the few bonds that DFT repeated, and a typical one is a mean over about three near the potential's median. Energies over the free gas include the strain of making room in a cell of fixed volume, which a surface would spare, and which can outweigh the bonds' own energies in a dense film or for a large molecule. At a metal, Y usually ends among several cations, of which M is only one and needn't be the nearest, so a film's different bonds can give much the same products. In a silicate X may have no second Si, so that the reaction there cuts no bridge between two Si. These reactions missed our thin check against measurements: the lowest energies of reaction were about 1.1 eV (530%) too low, the measured ones lay between our lowest and typical ones, and one of three orders was wrong. In small molecules all four functionals put such tops about 0.2 eV (15%) under CCSD(T)'s, so their agreement doesn't bound the error. A typical value is also unsure by about 0.2 eV (11 to 27%), from the choice of bonds. In films with a metal, a harder search moved values by up to 0.4 eV (about half their size), and a large molecule's typical ones by far more."], "members": [{"member": "H₂", "note": "It's over 3 bonds.", "r²SCAN+rVV10": 1.13, "r²SCAN": 1.21, "rev-vdW-DF2": 1.16, "PBE0-D3(BJ)": 1.04}, {"member": "NH₃", "note": "It's over 3 bonds. M and X stay bonded at 1 of them.", "r²SCAN+rVV10": 1.11, "r²SCAN": 1.34, "rev-vdW-DF2": 1.12, "PBE0-D3(BJ)": 1.12}, {"member": "H₂O", "note": "It's over 3 bonds. M and X stay bonded at 1 of them.", "r²SCAN+rVV10": 0.56, "r²SCAN": 0.75, "rev-vdW-DF2": 0.62, "PBE0-D3(BJ)": 0.66}, {"member": "CH₃OH", "note": "It's over 3 bonds. M and X stay bonded at 1 of them.", "r²SCAN+rVV10": 0.9, "r²SCAN": 1.26, "rev-vdW-DF2": 1.0, "PBE0-D3(BJ)": 0.95}, {"member": "HF", "note": "It's over 3 bonds. M and X stay bonded at 1 of them.", "r²SCAN+rVV10": -0.28, "r²SCAN": -0.14, "rev-vdW-DF2": -0.13, "PBE0-D3(BJ)": -0.11}, {"member": "H₂S", "note": "It's over 3 bonds. The potential found a path of this reaction's own at only 8 of 24 random bonds. M and X stay bonded at 1 of them. A doubt at one of them: With the gas taken from the path's start, the film relaxes to a form 0.56 eV over its first, so energies over the bare film may be too high by as much, and the barrier off by as much.", "r²SCAN+rVV10": 0.43, "r²SCAN": 0.75, "rev-vdW-DF2": 0.51, "PBE0-D3(BJ)": 0.29}, {"member": "HCl", "note": "It's over 3 bonds. The potential found a path of this reaction's own at only 5 of 24 random bonds.", "r²SCAN+rVV10": -0.59, "r²SCAN": -0.35, "rev-vdW-DF2": -0.46, "PBE0-D3(BJ)": -0.62}, {"member": "HBr", "note": "It's over 3 bonds. The potential found a path of this reaction's own at only 5 of 24 random bonds.", "r²SCAN+rVV10": -0.31, "r²SCAN": -0.01, "rev-vdW-DF2": -0.23, "PBE0-D3(BJ)": -0.4}], "agreement": {"margin": 0.1, "all methods": {"on_each_member's_sign": {"agree": 7, "disagree": 0, "too_close_to_tell": 1}, "on_each_pair's_order": {"agree": 23, "disagree": 1, "too_close_to_tell": 4}}, "r²SCAN against r²SCAN+rVV10": {"on_each_member's_sign": {"agree": 7, "disagree": 0, "too_close_to_tell": 1}, "on_each_pair's_order": {"agree": 23, "disagree": 0, "too_close_to_tell": 5}, "mean_difference": 0.232, "mean_absolute_difference_as_percent_of_the_mean_size": 35.0, "mean_absolute_difference_in_changes_between_members_as_percent_of_their_mean_size": 14.0}, "rev-vdW-DF2 against r²SCAN+rVV10": {"on_each_member's_sign": {"agree": 8, "disagree": 0}, "on_each_pair's_order": {"agree": 26, "disagree": 0, "too_close_to_tell": 2}, "mean_difference": 0.08, "mean_absolute_difference_as_percent_of_the_mean_size": 12.1, "mean_absolute_difference_in_changes_between_members_as_percent_of_their_mean_size": 7.0}, "PBE0-D3(BJ) against r²SCAN+rVV10": {"on_each_member's_sign": {"agree": 8, "disagree": 0}, "on_each_pair's_order": {"agree": 25, "disagree": 0, "too_close_to_tell": 3}, "mean_difference": -0.0025, "mean_absolute_difference_as_percent_of_the_mean_size": 12.8, "mean_absolute_difference_in_changes_between_members_as_percent_of_their_mean_size": 15.7}}}]}